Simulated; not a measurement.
{"material": "amorphous Hf₅₀Ti₃₃W₁₇ oxide", "nominal_atomic_percent": {"Hf": 15.77, "O": 68.45, "Ti": 10.41, "W": 5.36}, "how_its_cells_were_made": "The learned potential PET-MAD-S 1.6 cooled 6 melts of about 102 atoms (starting temperature 4000 to 4400 K) at 87 to 96 K/ps, with its pressure corrected to DFT's, to 45% of their starting temperature, and then to 300 K in a few ps. VASP, in r²SCAN+rVV10 without spin, then relaxed each glass's atoms and volume at 0 K. Springs kept the hot anions from pairing. So fast a quench leaves more disorder than a real glass has, and the composition may really crystallise or unmix.", "cell": "Number 1 of 6. One cell's values scatter about the glass's.", "atoms_in_the_cell": {"Hf": 16, "O": 69, "Ti": 11, "W": 5}, "structure": {"method": "A learned potential's quench, last relaxed in r²SCAN+rVV10 by our DFT code.", "cubic_cell_side_angstrom": 10.809, "positions_angstrom": {"Hf": [[2.6, 5.57, 9.29], [9.18, 9.21, 5.83], [5.25, 7.81, 0.15], [8.0, 7.74, 3.03], [0.39, 0.22, 7.75], [5.15, 6.0, 3.0], [10.02, 1.25, 4.14], [3.21, 6.42, 5.72], [7.13, 6.82, 6.26], [3.16, 8.7, 8.57], [4.51, 0.4, 10.62], [8.29, 9.12, 9.2], [6.02, 3.91, 6.46], [3.55, 2.47, 8.31], [8.22, 4.42, 4.06], [5.01, 3.8, 0.07]], "O": [[4.42, 8.79, 6.98], [2.8, 1.84, 10.11], [0.7, 5.0, 4.15], [2.93, 4.28, 0.23], [4.29, 0.36, 8.29], [4.45, 2.06, 1.29], [2.09, 1.5, 7.23], [0.05, 10.56, 5.7], [7.74, 4.88, 6.0], [7.14, 7.66, 10.14], [2.74, 9.99, 10.28], [7.07, 3.8, 10.37], [8.98, 7.39, 6.52], [7.71, 9.81, 2.57], [1.24, 2.44, 5.08], [6.94, 8.68, 7.53], [8.81, 10.04, 0.06], [3.92, 7.17, 1.8], [5.03, 10.02, 3.78], [6.26, 7.57, 2.05], [5.11, 5.75, 6.21], [0.59, 0.01, 3.28], [6.84, 6.25, 4.06], [0.56, 6.61, 1.99], [3.49, 5.23, 3.91], [5.1, 9.3, 9.52], [6.24, 3.52, 4.46], [9.76, 7.8, 9.53], [2.69, 10.59, 5.17], [6.48, 0.63, 0.31], [9.01, 7.38, 1.33], [8.46, 0.24, 4.94], [1.62, 1.05, 1.31], [10.54, 4.86, 6.83], [4.25, 4.33, 8.84], [6.51, 1.27, 3.08], [3.52, 7.24, 9.98], [7.38, 8.66, 4.87], [0.54, 8.72, 0.55], [0.27, 0.41, 9.73], [0.15, 3.26, 0.22], [9.24, 6.18, 3.75], [5.99, 0.09, 5.98], [1.55, 9.46, 7.82], [9.08, 5.36, 10.47], [5.24, 2.15, 9.61], [4.43, 2.48, 6.49], [1.71, 3.79, 8.42], [7.07, 2.78, 7.8], [9.44, 9.96, 7.74], [7.04, 0.12, 8.61], [5.41, 4.21, 2.08], [9.26, 1.28, 2.32], [2.39, 4.48, 6.03], [10.42, 2.17, 7.3], [6.93, 5.84, 8.14], [5.61, 5.78, 10.79], [2.63, 6.79, 7.65], [10.19, 8.54, 4.14], [1.67, 7.55, 4.83], [2.41, 9.23, 2.86], [0.89, 6.05, 10.21], [1.79, 3.37, 2.38], [4.38, 7.57, 4.28], [9.49, 3.07, 4.6], [4.66, 9.58, 1.22], [8.35, 3.98, 2.04], [8.64, 1.91, 10.5], [3.66, 2.36, 3.99]], "Ti": [[5.2, 2.54, 3.02], [7.3, 5.78, 9.84], [8.92, 3.65, 0.42], [1.16, 10.44, 0.21], [1.17, 9.64, 4.4], [0.25, 6.72, 3.73], [8.09, 0.39, 1.19], [2.14, 3.99, 4.12], [6.86, 10.57, 4.06], [2.95, 1.46, 5.51], [7.15, 1.92, 9.35]], "W": [[1.78, 2.79, 0.7], [0.74, 3.51, 6.84], [10.5, 7.15, 0.27], [5.66, 10.1, 7.51], [4.09, 8.8, 2.85]]}}, "density": {"method": "The volume that VASP's r²SCAN+rVV10 gave after the learned potential's quench.", "known_error": "It was 4% from the measured density (root mean square) in 45 oxide glasses and dense films.", "g_per_cm3": 7.11}, "thermal_conductivity": {"method": "Calculated by the harmonic theory of Allen and Feldman, in r²SCAN+rVV10 without spin, by our plane-wave PAW DFT code. That relaxed the cell's atoms again at its volume, to 0.003 eV/Å, and found its force constants by perturbation theory, at 500 eV and Γ. They were interpolated to 4×4×4 wavevectors, with the long-ranged forces of the Born charges. A mode's diffusivity sums its couplings to the others by the heat flux, and we gave that sum's delta function a Gaussian's standard deviation of 1.1 meV, which is four spacings of the lower half of the modes. The modes have Bose–Einstein statistics, and the structure is frozen at every temperature. Anharmonicity, the long free paths of sound waves, any electrons' heat and a film's interfaces are left out.", "known_error": "It usually reads low, and it failed its check on films. For about 55 bulk oxide glasses at room temperature, it gave a median 0.8 of the measured value, and 0.65 to 1.1 for eight in ten. About a quarter of those were measured as diffusivities, which we multiplied by our own heat capacities. For 19 oxide and nitride films the median was 0.8 too, but that range was 0.5 to 1.6, and it predicted the changes between one laboratory's films no better than assuming none. In–Zn and In–Ga–Zn oxides read 0.45 to 0.75, and no oxide of Hf or Zr could be checked. Other temperatures are nearly unchecked, and the cold values can be much lower still, as Si₃N₄'s was at 100 K.", "at_300_k_w_per_m_k": 0.775, "along_x_y_and_z_at_300_k_w_per_m_k": [0.719, 0.824, 0.783], "by_temperature_w_per_m_k": {"100 K": 0.378, "150 K": 0.522, "200 K": 0.632, "250 K": 0.714, "300 K": 0.775, "400 K": 0.854, "500 K": 0.9, "600 K": 0.928}}, "dielectric_response": {"method": "Perturbation theory in r²SCAN+rVV10 by our DFT code, on a shifted 2×2×2 mesh, with the ions' part from the harmonic modes at Γ. One soft mode can dominate that part in a cell.", "known_error": "These weren't themselves checked against measurements. In 356 oxide cells both constants were a median 2% above those of a method in VASP, whose static constant erred by about 25% against measured oxides. That one was 1.6 to 1.8 times too high for five of nine films with much La or Zr, and only 0.4 to 0.6 of the four highest measured constants, those of Nb₂O₅, SrTa₂O₆, LaLuO₃ and a bismuth borate.", "electronic_dielectric_constant": 4.63, "static_dielectric_constant": 21.6, "mean_born_charges_e": {"Hf": 5.29, "O": -2.48, "Ti": 4.96, "W": 6.34}}, "run_times": ["r²SCAN+rVV10 relaxation, perturbation theory with a field and Allen–Feldman sums in our DFT code (101 atoms): 753 s on 16 vCPUs (AMD EPYC)."]}